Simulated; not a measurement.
{"formula": "Pr(SO4)Cl", "space_group": "P2_1/c", "property": "lattice thermal conductivity", "of": {"temperature_K": 600}, "method": {"name": "the phonons' Boltzmann equation with three-phonon, four-phonon and isotope scattering, and wave-like tunnelling between branches, on forces from r²SCAN", "program": "Our DFT code, phono3py 4.13 and FourPhonon 1.3, with our own scripts for the force constants", "known_error": "In our tests near 300 K, some in PBEsol, crystals that were too anharmonic for this method or had imaginary modes came out at 0.3 to 4 times the measured value."}, "notes": ["The crystal is taken as perfectly ordered, and any mixing of its elements on one kind of site, as in a solid solution, would usually lower the conductivity, and greatly if their masses differ widely.", "Wavevectors q are in the reciprocal axes of the conventional cell.", "Our tests of these vibrations against measurement had no crystal with a partly filled 4f shell in the core.", "The remaining notes are on the crystal's structure and ground state.", "Pr is calculated as trivalent, with its 4f electrons held in the core, so their moment and levels are left out. Its PAW file is pslibrary's, regenerated with an added f projector that was set by agreement with VASP.", "Pr's filled 4f level can really lie above the anions' bands, and narrow the gap greatly.", "The gap in r²SCAN is usually too narrow, unless a real 4f level lies inside it."], "caution": "Some of these results are doubtful; see the notes after them.", "structure": {"cell": {"a": 6.702, "b": 8.12, "c": 8.584, "beta": 114.07}, "sites": [["Pr", "4e", 0.1141, 0.1954, 0.2243], ["S", "4e", 0.278, 0.583, 0.0652], ["Cl", "4e", 0.2324, 0.0358, 0.9717], ["O", "4e", 0.1273, 0.6854, 0.112], ["O", "4e", 0.1768, 0.5821, 0.8726], ["O", "4e", 0.2892, 0.0877, 0.6236], ["O", "4e", 0.494, 0.6573, 0.1266]], "relaxed_in": "r²SCAN", "starting_structure": "a calculated one from the Materials Project"}, "values": {"conductivity_W_per_m_K": null}, "ground_state": {"method": "r²SCAN", "program": "our DFT code", "energy_above_hull_meV_per_atom": 0, "magnetic_order_without_4f_moments": "none"}, "notes_on_the_results": {"notes": ["The conductivity isn't settled, since the calculation gives its phonons a mean width of 9.6% of their frequencies, which is too wide for the method, whose limit is 8%. That width may be the method's error, since the crystal has stiff bonds, with phonons up to 1285 cm⁻¹, and where such bonds swing, as in a molecular ion, this method can overstate four-phonon scattering. Without four-phonon scattering, whose calculated rates are unsure once they are so high, the mean width would be 4.5%. The fitted force constants give no imaginary phonon.", "The solution itself came to 0.75 W/(m K), as a mean over directions. That and the figures below may be far off, and count as no values. In our tests, crystals that were too anharmonic mostly came out at 0.4 to 0.9 times their measured conductivities, but CuI at 4 times. The force constants were fitted to the forces in 70 randomly displaced supercells, with Born charges found by perturbation theory in our DFT code with r²SCAN.", "By direction, the solution came to 0.82 W/(m K) along a, 0.79 along b and 0.65 along c, and its principal values are 0.64, 0.79 and 0.83. The lowest lies 8° from the normal to a and b.", "The heat capacity is 2.39 MJ/(m³ K). In displacements as large as classical thermal motion's, the cubic forces are 18% of the harmonic ones. The strongest bonds set that figure, which says little of a loosely held atom. Over all the modes, most of which carry little heat, the phonons' widths are on average 9.6% of their frequencies, and would be 4.5% without four-phonon scattering. Four-phonon collisions make 40% of the scattering of those that carry the heat.", "Half of the heat is carried by phonons below 47 cm⁻¹, and nine tenths below 242, in a spectrum that reaches 1285 and whose widest gap runs from 654 to 978. Half is carried by free paths of over 2.1 nm, in modes that hold 0.80% of the heat capacity. Half is carried by phonons that are faster than 2.3 km/s, and half by those that live longer than 0.88 ps. These medians follow whichever modes still carry the heat, so more scattering can raise them.", "By frequency, in steps of 100 cm⁻¹ from zero, the shares of the heat are 70, 14, 8, 0, 2 and 1%, with 4% above 600. By branch, counted from the lowest at each wavevector, the first 6 carry 20, 25, 15, 2, 2 and 2%, and the other 78 together 34%.", "These are the 8 modes with the largest shares of the heat on this mesh of 175 wavevectors, each with its number of equivalent wavevectors, its frequency, speed and lifetime, and their joint share: branch 3 at q = (0, 1/5, 0), ×2, 42 cm⁻¹, 4.8 km/s, 3.4 ps, 5.7%; branch 1 at q = (1/7, 0, 0), ×2, 19 cm⁻¹, 2.4 km/s, 12 ps, 4.2%; branch 2 at q = (0, 1/5, 1/5), ×4, 32 cm⁻¹, 2.7 km/s, 3.8 ps, 3.3%; branch 2 at q = (0, 1/5, 0), ×2, 25 cm⁻¹, 3.0 km/s, 4.8 ps, 3.2%; branch 2 at q = (1/7, 1/5, −1/5), ×4, 34 cm⁻¹, 2.8 km/s, 3.2 ps, 2.8%; branch 2 at q = (1/7, 0, 0), ×2, 21 cm⁻¹, 2.6 km/s, 5.4 ps, 2.4%; branch 2 at q = (0, 0, 1/5), ×2, 22 cm⁻¹, 2.6 km/s, 5.0 ps, 2.3%; branch 1 at q = (0, 1/5, 1/5), ×4, 28 cm⁻¹, 2.3 km/s, 3.5 ps, 2.2%. The modes nearest Γ also stand for the longer waves that the mesh misses, so their shares, and those of the lowest frequencies, depend on the mesh. The four-phonon rates are sampled at random, so the lifetime and share of a mode that is scattered mostly that way can be far off.", "It would be 33% higher without four-phonon scattering, the same with one isotope of each element, and the same by relaxation times. Tunnelling between modes gives 61% of it, or 0.46 W/(m K), which is left out of the shares of the heat above. Our own correction for the longest sound waves, which phono3py's mesh samples poorly, gives 7% of the conductivity. In grains of 100 nm, whose walls scatter every phonon, it is 0.73 W/(m K), or 97% as much. That includes 0.46 W/(m K) of tunnelling, which was calculated again with the walls' scattering added to the modes' widths. Of the heat in those grains, tunnelling aside, half is carried below 51 cm⁻¹ and nine tenths below 252, and the lowest three branches carry 58%. With tunnelling, the conductivity within such a grain is 0.80 W/(m K) along a, 0.76 along b and 0.64 along c. Tunnelling isn't calculated again for the mean values without four-phonon scattering and with one isotope of each element, but is held at 0.46 W/(m K).", "By the fitted force constants, the lowest optical mode at Γ is 60 cm⁻¹, with 70% of its kinetic energy on Pr and 19% on O; and the lowest mode of the waves that double the cell, at q = (1/2, 0, 0), is 46 cm⁻¹, with 58% of its kinetic energy on Pr, 19% on Cl and 18% on O. A mode can be low because its atoms are heavy, so these shares needn't show which atom is held most loosely.", "At 600 K its phonons are strongly damped. Heat then also shifts their frequencies, which is left out, and can change the value by a third or more. The widths and the four-phonon share may be too high, and the conductivity too low, since the crystal has stiff bonds, with phonons up to 1285 cm⁻¹, and where such bonds swing, as in a molecular ion, this method can overstate four-phonon scattering. The 4f levels of Pr, which scatter phonons and hold heat in a real crystal, are left out.", "A separate calculation of its harmonic spectrum, by frozen waves, found no imaginary mode at its own wavevectors."]}, "run_times": {"this_property": ["Drawing of randomly displaced supercells: 3 s on 4 vCPUs (AMD EPYC).", "Our DFT code, r²SCAN single point, 64 runs: from 11 s (112 atoms, 2 k-points) to 62 s (140 atoms, 6 k-points) on 16 vCPUs, summing to 20 min.", "Our DFT code, r²SCAN single point, 10 runs: from 21 s to 26 s (both of those: 84 atoms, 2 k-points) on 4 vCPUs (AMD EPYC), summing to 4.0 min.", "Our DFT code, r²SCAN DFPT permittivity and Born charges with their ground state (28 atoms, 24 k-points): 2.6 min on 16 vCPUs (AMD EPYC).", "phono3py and FourPhonon, phonon Boltzmann transport with three-phonon scattering and randomly sampled four-phonon processes, after a fit of force constants to given forces (28 atoms, 175 three-phonon q-points): 7.0 min on 16 vCPUs (Intel Xeon).", "Together these used 8.3 vCPU-hours."]}}